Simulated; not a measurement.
{"subject": "A step of wet etching: the Cd–S bond of Cd(OH)(H₂O)₂–SH, attacked in water by OH⁻, with 3 further water molecules", "context": "The cluster is a free molecule that stands for one site of CdS, with no lattice to hold it. A metal starts with at most four neighbours here, fewer than it has in many solids, and so may react far more easily than its film. Its levels include its uptake of water, which is taken to be fast, so they aren't like for like with a nonmetal's. It can take up only the case's own few waters, which it shares with any second metal, so it may still have too few. The etchant is met in TMAH, KOH and ammonia baths. Clusters and etchants are crossed systematically, so this needn't be a workable etch, and one step's rate isn't a film's etch rate.", "cluster_smiles": "[OH][Cd:1](<-[OH2])(<-[OH2])[SH:2]", "etchant_smiles": "[OH-:3]", "numbered_atoms": "1 is the centre, 2 leaves it, and 3 or an atom like it attacks. Protons on N, O, S and halogens are free to move, so the names are of the starting forms.", "total_charge": -1, "method": {"search": "A learned potential (OrbMol-v2), with a correction for the solvent that we fitted to DFT, searched at random for the complexes, intermediates and saddles, with protons passing directly or by way of the other molecules. It kept only paths on which the named etchant breaks the named bond, though a water may bind the centre too, and which leave the cluster's other bonds whole. So an attack by another of the molecules, on another bond or on a capping group may be faster. Most of that search ran on a quicker network that we taught to copy the potential, which then refined the lowest. A second search tried more of the waters on each metal, and other ways of sharing them and their protons, at the minima and saddles of the likelier paths, and a third did so again at those that then seemed to decide the barrier. DFT converged those that seemed clearly lower, and ωB97M-V chose among them. B3LYP-D4 binds each of a metal's ligands about 10 kJ/mol more weakly than ωB97M-V. That, and its liking for H₃O⁺, were then allowed for in choosing those forms, the paths and the side wells. All structures are closed shells, so no path by way of radicals, or of the solid's own electrons and holes, was searched.", "structures_and_vibrations": "B3LYP-D4 in PySCF, in a C-PCM continuum of water with SMD's radii (but at least 2 Å for metals), then converged the lowest candidates, followed each saddle downhill to both its ends by relaxations in short steps, and gave the vibrations, by differences of its forces. Its basis is def2-SVP on H to F, and def2-TZVP on heavier atoms without the main groups' f functions, with diffuse functions on N, chalcogens and halogens. Every structure, vibration and energy here is from DFT or beyond. ", "energies": "Final energies are single points by PySCF, in the def2-TZVPD basis with density fitting, in SMD's continuum of water at 25 °C, with SMD18's radii for Br and I and at least 2 Å for each metal. Elements past Kr have def2's scalar-relativistic core potentials, and there is no other relativity, no spin–orbit coupling and no counterpoise correction. The second continuum is C-PCM, with 1.2 times the van der Waals radii (1.32 Å for H, and at least 2.4 Å for metals) and no surface tensions. The values in a vacuum are on the same structures. There most ions with two or more negative charges don't bind their last electrons, which only the basis holds in. CCSD(T) is a composite estimate of its basis limit in a vacuum, with ωB97M-V's solvation energy added: Hartree–Fock in quadruple zeta, MP2's correlation extrapolated from triple and quadruple zeta (both by PySCF), and Psi4's DLPNO-CCSD(T) less its local MP2 in triple zeta, with its normal cut-offs, but for a tight one on pairs and looser ones on triples. The bases are jun-cc-pV(n+d)Z for H, B to F and Al to Cl, cc-pwCVnZ for the d block, and aug-cc-pwCVnZ less its highest diffuse shell for the heavier p block, with core potentials from Cu on. The d block's outer cores and the heavier p block's d shells are correlated, and other cores are frozen. On 14 small reactions of ours, the local approximation was 0.014 eV (0.6% of their mean size) from canonical CCSD(T) on average, and at most 0.04 eV (3%), and bound every complex a little too weakly.", "charges_and_bond_orders": "Charges, Wiberg's bond orders (both in intrinsic atomic orbitals) and frontier levels are ωB97M-V's in SMD. Atoms are numbered by their lines in that point's own structure, and angles are in degrees.", "free_energies": "A free energy adds to each method's energy the zero-point and thermal terms of a rigid rotor and harmonic oscillator, with Grimme's free-rotor entropy for soft modes, at 1 mol/L. Each state is the lowest arrangement that was found for it, with no symmetry number or entropy of conformers, so values are for one bond. Changes of conformer and of hydrogen bonds, the moves of protons away from an intermediate's centre or within the reactants' and products' complexes, and a metal's uptake of water are all taken to be fast.", "barriers_and_rates": "The barrier is the largest rise in free energy along the path, from the separate reactants, their complex, or any intermediate that is reached before that rise's top. B3LYP-D4, with estimated thermal terms, judges which minima off the path are so reached. But where such a minimum seemed deep enough to raise the barrier, and its way in lay within about 30 kJ/mol of that top, ωB97M-V at 25 °C settles it for all methods. Every method's barrier is along the path that is lowest by ωB97M-V, which needn't be its own lowest. Rates are Eyring's, with no tunnelling or recrossing. The continuum is that of pure water at 25 °C at every temperature, which is a rough stand-in for a hot or concentrated bath, and its own entropy is counted in the energy. Bringing molecules together costs a gas's entropy here, so a barrier from the separate reactants probably grows too fast with temperature, by roughly 15 kJ/mol in 100 K, and these rates give no reliable activation energy."}, "known_errors": "These calculations missed their check against measurements, in every method. On 31 measured rates of molecules in water, ωB97M-V's barriers are 13 kJ/mol (17%) off on average, which is over a hundredfold in rate. It orders 49 of 53 clearly different pairs of molecules' rates rightly, but its differences are about as far off as the measured ones are large. Against 19 etch rates of Si, Ge and their compounds, each taken as one site's barrier, it's 27 kJ/mol (30%) off, and orders only 16 of 21 clear pairs rightly, so it doesn't predict selectivities. Its 22 activation energies are 30 kJ/mol (51%) too low on average. No molecule tested an oxidation, fluoride's attack on Si, or any bond of Si or Ge but Si–O, and nothing tested HfO₂, ZrO₂, a low-k film or any III–V compound but AlN. For metals, ωB97M-V's barriers are 15 kJ/mol (29%) too low on average for eight exchanges on dissolved Al and Ga. Against nine etch rates of metals' oxides they are 44 (54%) too low, and order only 8 of 14 clear pairs rightly. Water's own path also runs in such a bath, so a barrier above water's doesn't mean that this etchant slows the step. In our own tests, three new searches in place of the one, with an earlier and less thorough way of following them up, moved 102 barriers by 4 kJ/mol (6%) on average, 13 of them by over 10, and by at most 26. Converging and vibrating the structures again in a triple-zeta basis on every atom moved 21 smaller cases' barriers by 1.2 kJ/mol (1.4%) on average, and by at most 4. The forces leave out the grid's response. Adding it, on a finer grid, moved 34 structures' free energies by 0.3 kJ/mol on average (0.4% of a typical barrier), and by at most 3.", "separate_reactants": {"about": "The zero of every level is the cluster alone at 1 mol/L, and the etchant together with its waters at 1 mol/L, each in the continuum. Its metal has taken up no more water there, so the other levels include any that it then binds.", "cluster": {"centre": "Cd2", "centre's_charge": 1.44, "centre's_neighbours": [{"atoms": "Cd2–S5", "group": "SH, which leaves", "length_ang": 2.434, "bond_order": 0.43, "charge": -0.8, "hydrogen_bonds_accepted": 0}, {"atoms": "Cd2–O1", "group": "OH", "length_ang": 2.106, "bond_order": 0.26, "charge": -1.19, "hydrogen_bonds_accepted": 0, "angle_from_the_leaving_atom": 153}, {"atoms": "Cd2–O3", "group": "OH₂", "length_ang": 2.428, "bond_order": 0.06, "charge": -0.82, "hydrogen_bonds_accepted": 0, "angle_from_the_leaving_atom": 102}, {"atoms": "Cd2–O4", "group": "OH₂", "length_ang": 2.427, "bond_order": 0.06, "charge": -0.82, "hydrogen_bonds_accepted": 0, "angle_from_the_leaving_atom": 107}], "highest_filled_eV": -8.854, "lowest_empty_eV": 0.492, "imaginary_modes_counted_as_real_per_cm": ["48i", "17i"]}, "etchant_with_its_waters": {"molecules": "OH⁻ + 3 H₂O", "highest_filled_eV": -9.85}}, "mechanism": "hydrolysis, in which the metal's uptake of water isn't counted as a step of its own", "lowest_path_found": [{"point": "the reactants' complex", "molecules": "CdH₅SO₃⁻ + 4 H₂O", "free_energy_at_25_C_kJ_per_mol": {"ωB97M-V": -16.5, "PBE0-D3(BJ)": -19.8, "r²SCAN-D4": -26.1, "LC-ωPBE-D3(BJ)": -9.4, "ωB97M-V in C-PCM": -43.7}, "energy_without_thermal_terms_by_ωB97M-V_kJ_per_mol": -112.5, "centre": "Cd2", "centre's_charge": 1.45, "centre's_neighbours": [{"atoms": "Cd2–S5", "group": "SH, which leaves", "length_ang": 2.467, "bond_order": 0.4, "charge": -0.82, "hydrogen_bonds_accepted": 0}, {"atoms": "Cd2–O1", "group": "OH", "length_ang": 2.216, "bond_order": 0.16, "charge": -1.04, "hydrogen_bonds_accepted": 2, "angle_from_the_leaving_atom": 125}, {"atoms": "Cd2–O3", "group": "OH₂", "length_ang": 2.426, "bond_order": 0.07, "charge": -0.86, "hydrogen_bonds_accepted": 0, "angle_from_the_leaving_atom": 111}, {"atoms": "Cd2–O4", "group": "OH", "length_ang": 2.201, "bond_order": 0.17, "charge": -1.06, "hydrogen_bonds_accepted": 2, "angle_from_the_leaving_atom": 126}]}, {"point": "saddle 1", "what": "Between the two ends of its descents, Cd2–O4 forms and Cd2–S5 breaks.", "unstable_mode_per_cm": "74i", "that_mode_mostly_changes": ["Cd2–S5"], "free_energy_at_25_C_kJ_per_mol": {"ωB97M-V": 44.3, "PBE0-D3(BJ)": 42.0, "r²SCAN-D4": 35.5, "LC-ωPBE-D3(BJ)": 50.4, "ωB97M-V in C-PCM": 24.4}, "energy_without_thermal_terms_by_ωB97M-V_kJ_per_mol": -44.4, "centre": "Cd2", "centre's_charge": 1.53, "centre's_neighbours": [{"atoms": "Cd2–S5", "group": "SH, which leaves", "length_ang": 3.446, "bond_order": 0.04, "charge": -0.83, "hydrogen_bonds_accepted": 3}, {"atoms": "Cd2–O1", "group": "OH", "length_ang": 2.125, "bond_order": 0.27, "charge": -1.1, "hydrogen_bonds_accepted": 1, "angle_from_the_leaving_atom": 97}, {"atoms": "Cd2–O3", "group": "OH", "length_ang": 2.159, "bond_order": 0.23, "charge": -1.01, "hydrogen_bonds_accepted": 2, "angle_from_the_leaving_atom": 116}, {"atoms": "Cd2–O4", "group": "OH₂", "length_ang": 2.38, "bond_order": 0.1, "charge": -0.85, "hydrogen_bonds_accepted": 0, "angle_from_the_leaving_atom": 62}, {"atoms": "Cd2–O6", "group": "OH₂", "length_ang": 2.389, "bond_order": 0.09, "charge": -0.85, "hydrogen_bonds_accepted": 0, "angle_from_the_leaving_atom": 64}]}, {"point": "the products' complex", "molecules": "CdH₆O₄ + HS⁻ + 3 H₂O", "free_energy_at_25_C_kJ_per_mol": {"ωB97M-V": 38.2, "PBE0-D3(BJ)": 35.9, "r²SCAN-D4": 30.7, "LC-ωPBE-D3(BJ)": 43.4, "ωB97M-V in C-PCM": 20.0}, "energy_without_thermal_terms_by_ωB97M-V_kJ_per_mol": -49.3, "centre": "Cd2", "centre's_charge": 1.54, "centre's_neighbours": [{"atoms": "Cd2–S5", "group": "SH, which leaves", "length_ang": 4.184, "bond_order": 0, "charge": -0.83, "hydrogen_bonds_accepted": 3}, {"atoms": "Cd2–O1", "group": "OH", "length_ang": 2.11, "bond_order": 0.28, "charge": -1.09, "hydrogen_bonds_accepted": 1}, {"atoms": "Cd2–O3", "group": "OH", "length_ang": 2.138, "bond_order": 0.24, "charge": -1.02, "hydrogen_bonds_accepted": 2}, {"atoms": "Cd2–O4", "group": "OH₂", "length_ang": 2.36, "bond_order": 0.09, "charge": -0.86, "hydrogen_bonds_accepted": 0}, {"atoms": "Cd2–O6", "group": "OH₂", "length_ang": 2.362, "bond_order": 0.09, "charge": -0.85, "hydrogen_bonds_accepted": 0}]}], "barrier": {"at_25_C_kJ_per_mol": {"ωB97M-V": 60.8, "PBE0-D3(BJ)": 61.8, "r²SCAN-D4": 61.6, "LC-ωPBE-D3(BJ)": 59.7, "ωB97M-V in C-PCM": 68.1}, "range_over_the_methods_kJ_per_mol": 8.4, "that_range_as_percent_of_ωB97M-V's_barrier": 14, "by_ωB97M-V_it_runs": "from the reactants' complex to saddle 1", "its_parts_by_ωB97M-V_kJ_per_mol": {"energy_in_a_vacuum": 110.9, "the_continuum": -42.9, "zero_point_energy": -5.5, "thermal_enthalpy": 0.8, "minus_T_times_entropy": -2.5}, "the_same_rise_by_the_structures'_B3LYP-D4_kJ_per_mol": 64.9}, "rates": [{"celsius": 25, "barrier_by_ωB97M-V_kJ_per_mol": 60.8, "log10_of_the_rate_per_second_with_1_mol_per_L_of_etchant": {"ωB97M-V": 2.1, "PBE0-D3(BJ)": 2.0, "r²SCAN-D4": 2.0, "LC-ωPBE-D3(BJ)": 2.3, "ωB97M-V in C-PCM": 0.9}}, {"celsius": 80, "barrier_by_ωB97M-V_kJ_per_mol": 60.5, "log10_of_the_rate_per_second_with_1_mol_per_L_of_etchant": {"ωB97M-V": 3.9, "PBE0-D3(BJ)": 3.8, "r²SCAN-D4": 3.8, "LC-ωPBE-D3(BJ)": 3.5, "ωB97M-V in C-PCM": 2.8}}], "net_reaction": {"about": "That bond's reaction with the neutral reagent, between separate molecules in the continuum with no explicit water, each at 1 mol/L but for water, which is pure. Against eight measured equilibria, ωB97M-V's net reactions are 28 kJ/mol (109%) too favourable for the four in which HF replaces a borate's OH, and 6 (47%) off on average for the rest.", "smiles": "O + [OH][Cd](<-[OH2])(<-[OH2])[SH] >> S + [OH][Cd]([OH])(<-[OH2])<-[OH2]", "free_energy_at_25_C_kJ_per_mol": {"ωB97M-V": 68.5, "PBE0-D3(BJ)": 75.3, "r²SCAN-D4": 68.2, "LC-ωPBE-D3(BJ)": 67.4, "CCSD(T)": 67.7, "ωB97M-V in C-PCM": 73.2}, "energy_without_thermal_terms_by_ωB97M-V_kJ_per_mol": 89.6}, "starts_in_the_search": 10029, "series": ["Cd(OH)(H₂O)₂ bound to a chalcogen, in which what changes is the group that leaves", "Cd(OH)(H₂O)₂–SH with each etchant"], "structures_ang": {"the separate cluster": ["O -1.230 -1.822 -0.139", "Cd -0.392 0.016 0.456", "O -0.265 1.089 -1.719", "O 1.861 -0.698 -0.098", "S -0.197 1.925 1.953", "H -2.019 -1.991 0.397", "H -0.270 0.427 -2.430", "H -1.048 1.638 -1.887", "H 1.962 -1.656 0.026", "H 2.520 -0.301 0.495", "H -0.922 1.372 2.946"], "the reactants' complex": ["O 0.774 0.787 1.512", "Cd -0.783 -0.789 1.439", "O -2.015 0.351 -0.313", "O 0.129 -2.202 0.019", "S -2.274 -1.379 3.314", "O -0.122 2.347 -0.342", "O 1.277 0.782 -2.223", "O 2.348 -0.687 -0.111", "O -0.784 -1.176 -2.244", "H 0.914 1.098 2.417", "H -1.509 1.195 -0.380", "H -1.715 -0.167 -1.103", "H 0.026 -3.121 0.303", "H 1.653 -1.399 -0.121", "H -2.037 -0.243 4.001", "H 0.269 1.854 0.459", "H 1.754 0.254 -1.536", "H 0.802 1.456 -1.689", "H -0.138 3.288 -0.116", "H 1.958 -0.063 0.558", "H -0.444 -1.682 -1.446", "H -0.083 -0.504 -2.396"], "saddle 1": ["O 2.214 1.399 -1.489", "Cd 0.338 0.729 -0.750", "O -1.769 1.155 -0.552", "O -0.031 -1.407 -1.735", "S 1.489 -2.051 0.930", "O 0.789 1.011 1.579", "O -1.886 1.289 2.083", "O -2.747 -1.089 -1.528", "O 3.885 0.227 0.250", "H 2.327 1.057 -2.389", "H -0.127 1.053 1.952", "H -2.005 1.970 -1.019", "H -1.016 -1.497 -1.676", "H 0.342 -1.889 -0.951", "H 0.496 -2.297 1.808", "H 1.087 0.075 1.688", "H -1.949 1.253 1.078", "H -2.354 0.502 2.398", "H -3.190 -1.558 -0.806", "H -2.478 -0.198 -1.143", "H 3.291 -0.402 0.699", "H 3.293 0.668 -0.426"], "the products' complex": ["O 1.520 1.641 -2.208", "Cd -0.071 1.038 -0.960", "O -1.987 1.351 -0.065", "O -0.382 -1.281 -1.272", "S 2.076 -2.266 0.447", "O 1.107 0.741 1.065", "O -1.244 1.034 2.466", "O -2.936 -1.114 -0.258", "O 3.598 0.231 -1.217", "H 1.305 1.401 -3.122", "H 0.372 0.721 1.725", "H -2.441 2.139 -0.398", "H -1.269 -1.437 -0.866", "H 0.289 -1.713 -0.673", "H 1.677 -2.480 1.717", "H 1.447 -0.190 0.986", "H -1.682 0.230 2.783", "H -1.631 1.203 1.556", "H -3.077 -1.433 0.646", "H -2.696 -0.145 -0.162", "H 2.824 0.733 -1.600", "H 3.200 -0.405 -0.591"]}, "run_times": ["search by a learned potential (OrbMol-v2) plus a model of solvation, 7 runs (11 to 22 atoms): 85 to 1,468 s each on 16 vCPUs (AMD EPYC).", "convergence of saddles, with the descents to their ends, by B3LYP-D4 in C-PCM water, in PySCF (22 atoms): 488 s on 8 vCPUs (AMD EPYC).", "relaxation of the lowest candidates by B3LYP-D4 in C-PCM water, in PySCF, 3 runs (22 atoms): 143 to 382 s each on 8 vCPUs (AMD EPYC).", "vibrations by B3LYP-D4 in C-PCM water, in PySCF, 3 runs (22 atoms): 453 to 481 s each on 16 vCPUs (AMD EPYC).", "def2-TZVPD single points in PySCF, in four functionals in SMD water, and in ωB97M-V also in C-PCM and a vacuum, 9 runs (3 to 22 atoms): 17 to 703 s each on 4 vCPUs (AMD EPYC, Intel Xeon).", "relaxation of the lowest candidates by B3LYP-D4 in C-PCM water, in PySCF, 5 runs (3 to 11 atoms): 16 to 227 s each on 4 vCPUs (AMD EPYC, Intel Xeon).", "vibrations by B3LYP-D4 in C-PCM water, in PySCF, 5 runs (3 to 11 atoms): 7 to 230 s each on 4 vCPUs (AMD EPYC, Intel Xeon).", "search by a learned potential (OrbMol-v2) plus a model of solvation, 2 runs (3 atoms): 10 to 12 s each on 4 vCPUs (AMD EPYC)."]}